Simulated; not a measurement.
{"formula": "ZrTi2O", "space_group": "Cmmm", "property": "Bader charges", "method": {"name": "r²SCAN, with Bader's analysis of the density", "program": "our DFT code", "known_error": "In our tests on over 100 crystals, our DFT code's and VASP's mean charges of an element differed by 0.01 e in the median, and by about 0.3 e at most, in perchlorates, where our DFT code's match a calculation with all the electrons."}, "notes": ["A Bader charge is not an oxidation state: in a salt it's usually smaller, and in an alloy it also counts how the atoms share the space.", "Our own script averages the atoms' charges, and gives any maximum of the density on a bond between two like atoms of a non-metal or metalloid to those atoms.", "Electrons between the atoms, as in an electride, count as an atom's unless the density has a maximum there."], "caution": "The crystal's structure or ground state is in some doubt; see the notes after the results.", "values": {"mean_charges_e": {"Zr": 0.85, "Ti": 0.33, "O": -1.5}, "mean_basin_volumes_Å3": {"Zr": 17.3, "Ti": 15.9, "O": 10.2}}, "structure": {"cell": {"a": 4.664, "b": 8.401, "c": 3.022}, "sites": [["Zr", "2a", 0, 0, 0], ["Ti", "4j", 0, 0.3293, 0.5], ["O", "2b", 0.5, 0, 0]], "relaxed_in": "r²SCAN", "starting_structure": "a calculated one from the Materials Project"}, "ground_state": {"method": "r²SCAN", "program": "our DFT code", "energy_above_hull_meV_per_atom": 0, "magnetic_order": "none"}, "notes_on_the_results": {"notes": ["The remaining notes are on the crystal's structure and ground state.", "Learned potentials relaxed some other structures of this formula and put them higher, and DFT didn't calculate them, so one may still be lower."]}, "run_times": {"this_property": ["Our DFT code, r²SCAN single point with Bader charges (4 atoms, 3,672 k-points): 24 s on 4 vCPUs (AMD EPYC)."]}}